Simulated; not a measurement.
{"formula": "CaCo2Ga3", "space_group": "Cmcm", "property": "relaxed structure and formation energy", "method": {"name": "r²SCAN", "program": "dft", "known_error": "On magnetic metals in our tests, it missed measured formation enthalpies by 0.08 eV per atom and volumes by 2% on average. Its competing phases and elements may have used one too. Put on one zero, their energies agreed within 0.13 meV per atom in nine of ten, but about one magnetic run in fifty ended in another state."}, "notes": ["A learned potential took the relaxation's first steps, and DFT finished it. No distortion of lower symmetry was looked for, except any that an order of spins or orbitals brings, so the crystal may be unstable against one.", "The hull is built from a list of measured and predicted phases of these elements, in the same method. Most of those were relaxed by a learned potential and then loosely by DFT, which in a few left the potential's cell as it was.", "In our tests the cohesive energies of 22 transition metals missed by 0.4 eV per atom on average, and a compound carries its elements' errors in proportion.", "The states at the Fermi level are averaged over about 0.1 eV.", "A label such as Ga1 counts that element's sites, in the structure's order.", "The formation energy is relative to fcc Ca, ferromagnetic fcc Co (lower in r²SCAN than its usual form) and α-Ga.", "Our list of phases has no other structure of this formula, so none was compared.", "r²SCAN puts the magnetic metals Cr, Fe and Co too low in energy beside many of their compounds, so one that has been made can seem unstable, most of all where that element is among its competing phases. In our tests, the formation energies of CoSb, Co₂P, Zr₂Co, HfCo₂, FeGe, FeSi and Cr₃Si lay about 0.1 to 0.2 eV per atom above measured ones, but those of Pt's alloys with Cr or Fe (CrPt₃, FePt, FePt₃ and Fe₃Pt) lay about as far below.", "r²SCAN can give a metal moments that are too large, or that the real one lacks, and can choose the wrong order."], "values": {"formation_energy_eV_per_atom": -0.339, "energy_above_hull_meV_per_atom": 25, "cohesive_energy_eV_per_atom": 3.68, "band_gap_eV": 0.0, "states_at_fermi_level_per_eV_per_atom": 0.52, "unenhanced_sommerfeld_coefficient_mJ_per_K2_per_mol_of_atoms": 1.22, "density_g_per_cm3": 6.2, "volume_Å3_per_atom": 16.38, "magnetic_order": "antiferromagnetic", "kind_of_order_is_decided_in_this_method": true, "net_moment_μB_per_formula_unit": 0.0, "dimensions_of_bonding": 3, "is_polar": false, "nearest_neighbours_Å": {"Co–Ga": 2.4, "Ca–Ga": 3.15}, "neighbours": {"Ca": "11 Ga at 3.15 to 3.68 Å, 8 Co (4 at 3.34 and 4 at 3.65 Å) and 2 Ca at 3.62 Å", "Co": "6 Ga (2 at 2.40, 2 at 2.48 and 2 at 2.54 Å), 2 Co at 2.47 Å and 2 Ca at 3.34 Å", "Ga1": "4 Co at 2.48 Å, 4 Ga (2 at 2.57 and 2 at 2.64 Å) and 3 Ca (1 at 3.19 and 2 at 3.35 Å)", "Ga2": "4 Co (2 at 2.40 and 2 at 2.54 Å), 3 Ga (1 at 2.57 and 2 at 2.75 Å) and 4 Ca (3 at 3.15 and 1 at 3.68 Å)"}, "lowest_mixture_of_other_formulas": [{"formula": "CaGa2", "space_group": "P6_3/mmc", "share_of_atoms": 0.5, "formation_energy_eV_per_atom": -0.601, "structure_is_from": "the Materials Project"}, {"formula": "CoGa", "space_group": "Pm-3m", "share_of_atoms": 0.333, "formation_energy_eV_per_atom": -0.189, "structure_is_from": "the Materials Project"}, {"formula": "Co", "share_of_atoms": 0.167}], "energy_above_that_mixture_meV_per_atom": 25}, "structure": {"cell": {"a": 9.813, "b": 8.093, "c": 4.949}, "sites": [["Ca", "4c", 0, 0.1635, 0.25], ["Co", "8e", 0.2862, 0, 0], ["Ga", "4c", 0, 0.5574, 0.25], ["Ga", "8g", 0.1922, 0.7724, 0.25]], "relaxed_in": "r²SCAN", "before_relaxation": {"source": "a calculated one from the Materials Project", "space_group": "Cmcm", "cell": {"a": 9.871, "b": 7.655, "c": 5.285}, "sites": [["Ca", "4c", 0, 0.1615, 0.25], ["Co", "8e", 0.2988, 0, 0], ["Ga", "4c", 0, 0.5543, 0.25], ["Ga", "8g", 0.1946, 0.7804, 0.25]]}}, "run_times": {"relaxation_and_ground_state": ["r²SCAN single point, 2 runs (12 atoms): 13 s (216 k-points, light settings) and 17 s (48 k-points, spin-polarised) on 4 vCPUs (AMD EPYC).", "r²SCAN single point, 18 runs (spin-polarised): from 11 s (12 atoms, 256 k-points, light settings) to 34 s (12 atoms, 480 k-points) on 16 vCPUs (AMD EPYC), summing to 6.5 min.", "r²SCAN relaxation, 8 runs: from 8 s (12 atoms, 192 k-points, 3 steps) to 57 s (24 atoms, 216 k-points, spin-polarised, 5 steps) on 16 vCPUs (AMD EPYC), summing to 4.3 min.", "r²SCAN single point, 3 runs (spin-polarised, light settings): from 21 s (24 atoms, 108 k-points) to 3.5 min (12 atoms, 216 k-points) on 16 vCPUs (AMD EPYC), summing to 4.7 min.", "r²SCAN single point with band energies (24 atoms, 216 k-points, bands at 135 k-points, spin-polarised): 94 s on 16 vCPUs (AMD EPYC).", "Together these used 4.6 vCPU-hours."]}}